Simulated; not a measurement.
{"formula": "KLa2CuS4", "space_group": "Cmcm", "property": "relaxed structure and formation energy", "method": {"name": "r²SCAN+rVV10", "program": "dft"}, "notes": ["A learned potential took the relaxation's first steps, and DFT finished it. No distortion of lower symmetry was looked for, except any that an order of spins or orbitals brings, so the crystal may be unstable against one.", "The hull is built from a list of measured and predicted phases of these elements, in the same method. Most of those were relaxed by a learned potential and then loosely by DFT, which in a few left the potential's cell as it was.", "In our tests the cohesive energies of 22 transition metals missed by 0.4 eV per atom on average, and a compound carries its elements' errors in proportion.", "A label such as S1 counts that element's sites, in the structure's order.", "The formation energy is relative to bcc K, double hcp La, fcc Cu and orthorhombic S₈.", "Our list of phases has no other structure of this formula, so none was compared.", "r²SCAN+rVV10 puts Cu's and Ag's filled d levels too high, so such a compound's gap is typically 0.6 to 1.1 eV too narrow, and can close."], "structure": {"cell": {"a": 4.128, "b": 14.053, "c": 14.072}, "sites": [["K", "4c", 0, 0.1056, 0.25], ["La", "8f", 0, 0.3653, 0.0615], ["Cu", "4c", 0, 0.8361, 0.25], ["S", "4a", 0, 0, 0], ["S", "4c", 0, 0.4283, 0.25], ["S", "8f", 0, 0.2632, 0.6177]], "relaxed_in": "r²SCAN+rVV10", "before_relaxation": {"source": "a calculated one from the Alexandria database", "space_group": "Cmcm", "cell": {"a": 4.155, "b": 14.193, "c": 14.175}, "sites": [["K", "4c", 0, 0.1058, 0.25], ["La", "8f", 0, 0.3656, 0.0616], ["Cu", "4c", 0, 0.8357, 0.25], ["S", "4a", 0, 0, 0], ["S", "4c", 0, 0.4266, 0.25], ["S", "8f", 0, 0.2614, 0.6156]]}}, "values": {"formation_energy_eV_per_atom": -1.949, "energy_above_hull_meV_per_atom": 12, "cohesive_energy_eV_per_atom": 5.18, "band_gap_eV": 1.28, "gap_is_direct": false, "least_direct_gap_eV": 1.32, "density_g_per_cm3": 4.14, "volume_Å3_per_atom": 25.51, "magnetic_order": "none", "dimensions_of_bonding": 3, "is_polar": false, "nearest_neighbours_Å": {"Cu–S": 2.33, "La–S": 2.8, "K–S": 3.24}, "neighbours": {"K": "8 S (2 at 3.24, 4 at 3.34 and 2 at 3.82 Å) and 3 Cu (1 at 3.79 and 2 at 3.84 Å) [1 more S at 4.53 Å]", "La": "6 S at 2.80 to 2.93 Å and 2 Cu at 3.39 Å [LaS₆ octahedron, angles 86 to 94°]", "Cu": "4 S (2 at 2.33 and 2 at 2.44 Å) and 4 La at 3.39 Å [CuS₄ tetrahedron, angles 106 to 116°]", "S1": "4 La at 2.93 Å and 2 K at 3.82 Å", "S2": "2 Cu at 2.44 Å (116° apart), 2 La at 2.80 Å and 2 K at 3.24 Å", "S3": "1 Cu at 2.33 Å, 3 La (2 at 2.85 and 1 at 2.90 Å) and 2 K at 3.34 Å"}, "lowest_mixture_of_other_formulas": [{"formula": "LaCuS2", "space_group": "Pnma", "share_of_atoms": 0.5, "formation_energy_eV_per_atom": -1.718, "structure_is_from": "our own calculations"}, {"formula": "KLaS2", "space_group": "R-3m", "share_of_atoms": 0.5, "formation_energy_eV_per_atom": -2.205, "structure_is_from": "the Materials Project"}], "energy_above_that_mixture_meV_per_atom": 12}, "notes_on_the_results": {"notes": ["Through its 6 S, La shares edges with 5 La and 2 Cu, and corners with 3 La (La–S–La 143 to 180°) and 1 Cu. Through its 4 S, Cu shares edges with 4 La, and corners with 2 La and 2 Cu (Cu–S–Cu 116°). That count leaves out K.", "The relaxed crystal is itself among the listed phases, one built by analogy with a form of KNd₂CuS₄.", "No moments survive from a start with parallel spins.", "The band gap is indirect, from Γ to the zone-boundary point k = (0, 1, 0). The least direct gap lies at the zone-boundary point k = (0, 1, 0). Here k is in the reciprocal axes of the conventional cell."], "on_the_method": {"known_error": "On compounds with a large volume per atom in our tests, it missed measured formation enthalpies by 0.06 eV per atom and volumes by 1.7% on average. Its competing phases and elements may have used any of our builds. Put on one zero, their energies agreed within 0.13 meV per atom in nine of ten, but about one magnetic run in fifty ended in another state."}}, "run_times": {"relaxation_and_ground_state": ["The learned potential PET-MAD, first guess at the structure, which DFT may not use (16 atoms): 9 s on 4 vCPUs (AMD EPYC).", "r²SCAN+rVV10 single point (16 atoms, 24 k-points, spin-polarised): 22 s on 4 vCPUs (Intel Xeon).", "r²SCAN+rVV10 single point (16 atoms, 96 k-points): 13 s on 16 vCPUs (Intel Xeon).", "r²SCAN+rVV10 relaxation (16 atoms, 24 k-points, 5 steps): 8 s on 16 vCPUs (Intel Xeon).", "r²SCAN+rVV10 single point with band energies (16 atoms, 24 k-points, bands at 60 k-points): 12 s on 16 vCPUs (Intel Xeon).", "r²SCAN+rVV10 single point with band energies (16 atoms, 24 k-points, bands at 10 k-points): 17 s on 4 vCPUs (Intel Xeon).", "Together these used 12 vCPU-minutes."]}}